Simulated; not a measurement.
{"series": "A molecule breaks one of its bonds on a bare surface (the etchant: NF₃)", "what_changes": "the surface and its site", "about": "These values are gathered from the members' own records, and the series may have further members that aren't given here. A pair of members is compared in the methods that have both. The methods disagree on it if two put it in opposite orders, each by more than any stated margin, and it's otherwise too close to tell if one is within that margin. Signs are counted likewise. A percentage is null where the mean size is within the margin. Agreement between methods doesn't show that they're right.", "quantities": [{"quantity": "the barrier from the lowest earlier minimum on the surface to the saddle, in eV", "methods_and_checks": [{"for": ["bare 4H-SiC(11-20)", "bare GaP(110)", "bare Ge(100), with buckled dimers (p(2×2))", "bare Ge(111), with adatoms and rest atoms (2×2)", "bare InP(110)", "bare NiO(100)", "bare Si(100), with buckled dimers (p(2×2))", "bare Si(111), with adatoms and rest atoms (2×2)", "bare amorphous HfO₂", "bare anatase TiO₂(001)", "bare anatase TiO₂(101)", "bare monoclinic HfO₂(-111)", "bare monoclinic HfO₂(001)", "bare monoclinic WO₃(001)", "bare monoclinic ZrO₂(-111)", "bare monoclinic ZrO₂(001)", "bare rutile TiO₂(110)", "bare tetragonal SrTiO₃(001), TiO₂-ended", "bare zinc-blende ZnS(110)", "bare α-Al₂O₃(0001)"], "about": "Plane-wave PAW DFT on slabs in the DFT code, with no zero-point terms. A learned potential proposed the structures, r²SCAN+rVV10 converged them, and any other method is a single point on those. This sort of step hasn't been checked against measurements. Where 17 saddles from the same search were set against experiments, mostly for small molecules on silicon and metals, r²SCAN+rVV10's energy from the gas was off by 0.38 eV on average (70% of their mean size), and too low in 16. RPBE has no dispersion term, so can put a state that dispersion binds, as it does a large adsorbed molecule, far too high. The methods' agreement is therefore also counted without it."}, {"for": ["bare Ag(111)", "bare Al(111)", "bare Au(111)", "bare C54-TiSi₂(001)", "bare CoSi₂(111), ending in a Si–Co–Si trilayer", "bare Cu(100)", "bare Cu(110)", "bare Cu(111)", "bare Ir(111)", "bare IrO₂(110)", "bare Mo(110)", "bare Nb(110)", "bare NiAl(110)", "bare NiSi(010), in the setting Pnma, whose b is the shortest axis", "bare Pt(111)", "bare Re(0001)", "bare Rh(111)", "bare Ru(0001)", "bare Ru(10-10)", "bare RuAl(110)", "bare Ta(110)", "bare TaC(100)", "bare TiC(100)", "bare TiN(100)", "bare TiN(111), ending in Ti", "bare W(110)", "bare WC(0001), ending in W", "bare ZrN(100)", "bare tetragonal W₂N(001), of the β-Mo₂N type", "bare β-Mo₂N(001)", "bare θ-TaN(0001), ending in Ta"], "about": "Plane-wave PAW DFT on slabs in the DFT code, with no zero-point terms. A learned potential proposed the structures, r²SCAN+rVV10 converged them, and any other method is a single point on those. This sort of step hasn't been checked against measurements. Where 17 saddles from the same search were set against experiments, mostly for small molecules on silicon and metals, r²SCAN+rVV10's energy from the gas was off by 0.38 eV on average (70% of their mean size), and too low in 16. In a related check of 14 measured bonds of H, O, Cl and I atoms to metals, r²SCAN+rVV10 overbound by a mean 12% (28% in the four with a halogen), where RPBE erred by 5%. RPBE has no dispersion term, so can put a state that dispersion binds, as it does a large adsorbed molecule, far too high. The methods' agreement is therefore also counted without it."}, {"for": ["bare Co(0001)", "bare Ni(100)", "bare Ni(111)", "bare Pd(111)", "bare RuO₂(110)", "bare Ti(0001)"], "about": "Plane-wave PAW DFT on slabs in the DFT code, with no zero-point terms. A learned potential proposed the structures, r²SCAN+rVV10 converged them, and any other method is a single point on those. This sort of step hasn't been checked against measurements. Where 17 saddles from the same search were set against experiments, mostly for small molecules on silicon and metals, r²SCAN+rVV10's energy from the gas was off by 0.38 eV on average (70% of their mean size), and too low in 16. In a related check of 14 measured bonds of H, O, Cl and I atoms to metals, r²SCAN+rVV10 overbound by a mean 12% (28% in the four with a halogen), where RPBE erred by 5%. The methods' agreement is therefore also counted without them."}], "members": [{"member": "bare 4H-SiC(11-20)", "note": "No saddle was found, and the barrier is unknown."}, {"member": "bare Ag(111)", "note": "Its own record lists a doubt.", "r²SCAN+rVV10": 0.2, "rev-vdW-DF2": 0.15, "RPBE": 0.2}, {"member": "bare Al(111)", "r²SCAN+rVV10": 0.14, "rev-vdW-DF2": 0.03, "RPBE": 0.09}, {"member": "bare Au(111)", "note": "Its own record lists a doubt.", "r²SCAN+rVV10": 0.46, "rev-vdW-DF2": 0.38, "RPBE": 0.46}, {"member": "bare C54-TiSi₂(001)", "note": "No saddle was found, and the barrier is unknown."}, {"member": "bare Co(0001)", "note": "Its own record lists a doubt.", "r²SCAN+rVV10": 0.03, "rev-vdW-DF2": -0.04, "RPBE": 0.02}, {"member": "bare CoSi₂(111), ending in a Si–Co–Si trilayer", "note": "Its own record lists a doubt. Its path leads to F (on 1 Si) + NF₂ (near the surface, with no covalent bond to it), in a form 1.53 eV above the lowest product found in r²SCAN+rVV10. The barrier to that one wasn't calculated.", "rev-vdW-DF2": 0.17, "RPBE": 0.22}, {"member": "bare Cu(100)", "r²SCAN+rVV10": 0.15, "rev-vdW-DF2": 0.13, "RPBE": 0.25}, {"member": "bare Cu(110)", "r²SCAN+rVV10": 0.08, "rev-vdW-DF2": 0.06, "RPBE": 0.13}, {"member": "bare Cu(111)", "r²SCAN+rVV10": 0.18, "rev-vdW-DF2": 0.15, "RPBE": 0.27}, {"member": "bare GaP(110)", "r²SCAN+rVV10": 0.13, "rev-vdW-DF2": 0.1, "RPBE": 0.22}, {"member": "bare Ge(100), with buckled dimers (p(2×2))", "note": "Its own record lists a doubt.", "r²SCAN+rVV10": 0.15, "HSE06-D3(BJ)": 0.38, "rev-vdW-DF2": 0.1, "RPBE": 0.13}, {"member": "bare Ge(111), with adatoms and rest atoms (2×2)", "note": "Its own record lists a doubt. Its path leads to F (on 1 Ge) + NF₂ (near the surface, with no covalent bond to it), in a form 1.17 eV above the lowest product found in r²SCAN+rVV10. The barrier to that one wasn't calculated.", "HSE06-D3(BJ)": 0.66, "rev-vdW-DF2": 0.16, "RPBE": 0.18}, {"member": "bare InP(110)", "r²SCAN+rVV10": 0.08, "HSE06-D3(BJ)": 0.34, "rev-vdW-DF2": 0.05, "RPBE": 0.19, "ωB97M-V": 0.34}, {"member": "bare Ir(111)", "r²SCAN+rVV10": 0.1, "rev-vdW-DF2": 0.03, "RPBE": 0.06}, {"member": "bare IrO₂(110)", "note": "A path with no barrier was found."}, {"member": "bare Mo(110)", "note": "Its path leads to F (on 3 Mo) + NF₂ (on 1 Mo), in a form 4.78 eV above the lowest product found in r²SCAN+rVV10 (one with other fragments). The barrier to that one wasn't calculated.", "r²SCAN+rVV10": 0.04, "rev-vdW-DF2": -0.03, "RPBE": -0.01}, {"member": "bare Nb(110)", "note": "A path with no barrier was found."}, {"member": "bare Ni(100)", "note": "A path with no barrier was found."}, {"member": "bare Ni(111)", "note": "Its own record lists a doubt.", "r²SCAN+rVV10": 0.06, "rev-vdW-DF2": 0.02, "RPBE": 0.08}, {"member": "bare NiAl(110)", "note": "Its path leads to F (on 1 Al) + NF₂ (on 1 Al), in a form 0.62 eV above the lowest product found in r²SCAN+rVV10. The barrier to that one wasn't calculated. Al57 takes the F at the saddle, though the search drew it to Ni49.", "r²SCAN+rVV10": 0.14, "rev-vdW-DF2": 0.09, "RPBE": 0.2}, {"member": "bare NiO(100)", "note": "Its own record lists a doubt.", "r²SCAN+rVV10": 0.31, "HSE06-D3(BJ)": 0.87, "rev-vdW-DF2": 0.04, "RPBE": 0.22}, {"member": "bare NiSi(010), in the setting Pnma, whose b is the shortest axis", "note": "Its own record lists a doubt.", "r²SCAN+rVV10": 0.16, "rev-vdW-DF2": 0.0, "RPBE": 0.09}, {"member": "bare Pd(111)", "note": "Its own record lists a doubt.", "r²SCAN+rVV10": 0.17, "rev-vdW-DF2": 0.12, "RPBE": 0.24}, {"member": "bare Pt(111)", "note": "Its own record lists a doubt.", "r²SCAN+rVV10": 0.26, "rev-vdW-DF2": 0.19, "RPBE": 0.33}, {"member": "bare Re(0001)", "r²SCAN+rVV10": 0.04, "rev-vdW-DF2": -0.02, "RPBE": 0.01}, {"member": "bare Rh(111)", "note": "Its own record lists a doubt.", "r²SCAN+rVV10": 0.05, "rev-vdW-DF2": 0.01, "RPBE": 0.04}, {"member": "bare Ru(0001)", "note": "Its own record lists a doubt. Its path leads to F (on 2 Ru) + 2 F (each on 3 Ru) + N (on 1 Ru), in a form 1.90 eV above the lowest product found in r²SCAN+rVV10. The barrier to that one wasn't calculated.", "r²SCAN+rVV10": 0.01, "rev-vdW-DF2": -0.02, "RPBE": -0.01}, {"member": "bare Ru(10-10)", "note": "A path with no barrier was found."}, {"member": "bare RuAl(110)", "note": "A path with no barrier was found."}, {"member": "bare RuO₂(110)", "note": "Its own record lists a doubt.", "r²SCAN+rVV10": 0.22, "rev-vdW-DF2": 0.07, "RPBE": 0.2}, {"member": "bare Si(100), with buckled dimers (p(2×2))", "note": "Its own record lists a doubt.", "r²SCAN+rVV10": 0.13, "HSE06-D3(BJ)": 0.36, "rev-vdW-DF2": 0.01, "RPBE": 0.11}, {"member": "bare Si(111), with adatoms and rest atoms (2×2)", "note": "Its own record lists a doubt.", "r²SCAN+rVV10": 0.32, "HSE06-D3(BJ)": 0.53, "rev-vdW-DF2": 0.22, "RPBE": 0.27}, {"member": "bare Ta(110)", "note": "A path with no barrier was found."}, {"member": "bare TaC(100)", "note": "A path with no barrier was found."}, {"member": "bare Ti(0001)", "note": "Its own record lists a doubt. Its path leads to 3 F (each on 3 Ti) + N (on 3 Ti), in a form 0.63 eV above the lowest product found in r²SCAN+rVV10. The barrier to that one wasn't calculated.", "r²SCAN+rVV10": 0.04, "rev-vdW-DF2": -0.06, "RPBE": 0.0}, {"member": "bare TiC(100)", "note": "Its own record lists a doubt.", "r²SCAN+rVV10": 0.24, "rev-vdW-DF2": 0.14, "RPBE": 0.1}, {"member": "bare TiN(100)", "note": "A path with no barrier was found."}, {"member": "bare TiN(111), ending in Ti", "note": "A path with no barrier was found."}, {"member": "bare W(110)", "note": "Its path leads to F (on 1 W) + NF₂ (on 1 W), in a form 4.99 eV above the lowest product found in r²SCAN+rVV10 (one with other fragments). The barrier to that one wasn't calculated.", "r²SCAN+rVV10": 0.02, "rev-vdW-DF2": -0.02, "RPBE": 0.02}, {"member": "bare WC(0001), ending in W", "note": "Its path leads to F (on 3 W) + NF₂ (on 1 W), in a form 5.73 eV above the lowest product found in r²SCAN+rVV10 (one with other fragments). The barrier to that one wasn't calculated.", "r²SCAN+rVV10": 0.13, "rev-vdW-DF2": -0.02, "RPBE": 0.06}, {"member": "bare ZrN(100)", "note": "A path with no barrier was found."}, {"member": "bare amorphous HfO₂", "note": "Its own record lists a doubt.", "r²SCAN+rVV10": 0.05, "HSE06-D3(BJ)": 0.36, "rev-vdW-DF2": 0.0, "RPBE": 0.09, "ωB97M-V": 0.33}, {"member": "bare anatase TiO₂(001)", "note": "Its own record lists a doubt.", "r²SCAN+rVV10": 0.23, "HSE06-D3(BJ)": 0.57, "rev-vdW-DF2": 0.21, "RPBE": 0.34, "ωB97M-V": 0.59}, {"member": "bare anatase TiO₂(101)", "note": "Its own record lists a doubt.", "r²SCAN+rVV10": 0.62, "HSE06-D3(BJ)": 1.08, "rev-vdW-DF2": 0.53, "RPBE": 0.74, "ωB97M-V": 1.18}, {"member": "bare monoclinic HfO₂(-111)", "note": "Its path leads to F (on 1 Hf) + NF₂ (on 1 Hf), in a form 1.87 eV above the lowest product found in r²SCAN+rVV10. The barrier to that one wasn't calculated.", "r²SCAN+rVV10": 0.32, "HSE06-D3(BJ)": 0.89, "rev-vdW-DF2": 0.2, "RPBE": 0.36}, {"member": "bare monoclinic HfO₂(001)", "note": "Its path leads to F (on 2 Hf) + NF₂ (on 1 Hf), in a form 2.32 eV above the lowest product found in r²SCAN+rVV10. The barrier to that one wasn't calculated.", "r²SCAN+rVV10": 0.11, "HSE06-D3(BJ)": 0.43, "rev-vdW-DF2": 0.04, "RPBE": 0.16}, {"member": "bare monoclinic WO₃(001)", "note": "Its own record lists a doubt.", "r²SCAN+rVV10": 0.76, "HSE06-D3(BJ)": 1.45, "rev-vdW-DF2": 0.62, "RPBE": 0.81, "ωB97M-V": 1.35}, {"member": "bare monoclinic ZrO₂(-111)", "note": "Its own record lists a doubt.", "r²SCAN+rVV10": 0.25, "HSE06-D3(BJ)": 0.63, "rev-vdW-DF2": 0.17, "RPBE": 0.29}, {"member": "bare monoclinic ZrO₂(001)", "note": "Its path leads to F (on 2 Zr) + NF₂ (near the surface, with no covalent bond to it), in a form 2.59 eV above the lowest product found in r²SCAN+rVV10. The barrier to that one wasn't calculated.", "r²SCAN+rVV10": 0.15, "HSE06-D3(BJ)": 0.51, "rev-vdW-DF2": 0.07, "RPBE": 0.2}, {"member": "bare rutile TiO₂(110)", "note": "Its own record lists a doubt.", "r²SCAN+rVV10": 0.56, "HSE06-D3(BJ)": 1.01, "rev-vdW-DF2": 0.46, "RPBE": 0.68, "ωB97M-V": 1.09}, {"member": "bare tetragonal SrTiO₃(001), TiO₂-ended", "note": "Its own record lists a doubt. Its path leads to F (on 1 Ti) + NF₂ (on 1 Ti), in a form 1.60 eV above the lowest product found in r²SCAN+rVV10. The barrier to that one wasn't calculated.", "r²SCAN+rVV10": 0.38, "HSE06-D3(BJ)": 0.83, "rev-vdW-DF2": 0.24}, {"member": "bare tetragonal W₂N(001), of the β-Mo₂N type", "note": "A path with no barrier was found."}, {"member": "bare zinc-blende ZnS(110)", "note": "Its path leads to F (on 1 Zn) + NF₂ (on 1 S), in a form 0.53 eV above the lowest product found in r²SCAN+rVV10. The barrier to that one wasn't calculated.", "r²SCAN+rVV10": 0.32, "HSE06-D3(BJ)": 0.78, "rev-vdW-DF2": 0.22, "RPBE": 0.41, "ωB97M-V": 0.96}, {"member": "bare α-Al₂O₃(0001)", "note": "Its own record lists a doubt.", "r²SCAN+rVV10": 0.35, "HSE06-D3(BJ)": 0.45, "rev-vdW-DF2": 0.3, "RPBE": 0.25}, {"member": "bare β-Mo₂N(001)", "note": "A path with no barrier was found."}, {"member": "bare θ-TaN(0001), ending in Ta", "note": "Its own record lists a doubt.", "r²SCAN+rVV10": 0.03, "rev-vdW-DF2": -0.02, "RPBE": 0.01}]}, {"quantity": "the largest rise on the whole way from the reactants to the products, any desorption included, in eV", "methods_and_checks": [{"for": ["bare 4H-SiC(11-20)", "bare GaP(110)", "bare Ge(100), with buckled dimers (p(2×2))", "bare Ge(111), with adatoms and rest atoms (2×2)", "bare InP(110)", "bare NiO(100)", "bare Si(100), with buckled dimers (p(2×2))", "bare Si(111), with adatoms and rest atoms (2×2)", "bare amorphous HfO₂", "bare anatase TiO₂(001)", "bare anatase TiO₂(101)", "bare monoclinic HfO₂(-111)", "bare monoclinic HfO₂(001)", "bare monoclinic WO₃(001)", "bare monoclinic ZrO₂(-111)", "bare monoclinic ZrO₂(001)", "bare rutile TiO₂(110)", "bare tetragonal SrTiO₃(001), TiO₂-ended", "bare zinc-blende ZnS(110)", "bare α-Al₂O₃(0001)"], "about": "Plane-wave PAW DFT on slabs in the DFT code, with no zero-point terms. A learned potential proposed the structures, r²SCAN+rVV10 converged them, and any other method is a single point on those. This sort of step hasn't been checked against measurements. Where 17 saddles from the same search were set against experiments, mostly for small molecules on silicon and metals, r²SCAN+rVV10's energy from the gas was off by 0.38 eV on average (70% of their mean size), and too low in 16. RPBE has no dispersion term, so can put a state that dispersion binds, as it does a large adsorbed molecule, far too high. The methods' agreement is therefore also counted without it."}, {"for": ["bare Ag(111)", "bare Al(111)", "bare Au(111)", "bare C54-TiSi₂(001)", "bare CoSi₂(111), ending in a Si–Co–Si trilayer", "bare Cu(100)", "bare Cu(110)", "bare Cu(111)", "bare Ir(111)", "bare IrO₂(110)", "bare Mo(110)", "bare Nb(110)", "bare NiAl(110)", "bare NiSi(010), in the setting Pnma, whose b is the shortest axis", "bare Pt(111)", "bare Re(0001)", "bare Rh(111)", "bare Ru(0001)", "bare Ru(10-10)", "bare RuAl(110)", "bare Ta(110)", "bare TaC(100)", "bare TiC(100)", "bare TiN(100)", "bare TiN(111), ending in Ti", "bare W(110)", "bare WC(0001), ending in W", "bare ZrN(100)", "bare tetragonal W₂N(001), of the β-Mo₂N type", "bare β-Mo₂N(001)", "bare θ-TaN(0001), ending in Ta"], "about": "Plane-wave PAW DFT on slabs in the DFT code, with no zero-point terms. A learned potential proposed the structures, r²SCAN+rVV10 converged them, and any other method is a single point on those. This sort of step hasn't been checked against measurements. Where 17 saddles from the same search were set against experiments, mostly for small molecules on silicon and metals, r²SCAN+rVV10's energy from the gas was off by 0.38 eV on average (70% of their mean size), and too low in 16. In a related check of 14 measured bonds of H, O, Cl and I atoms to metals, r²SCAN+rVV10 overbound by a mean 12% (28% in the four with a halogen), where RPBE erred by 5%. RPBE has no dispersion term, so can put a state that dispersion binds, as it does a large adsorbed molecule, far too high. The methods' agreement is therefore also counted without it."}, {"for": ["bare Co(0001)", "bare Ni(100)", "bare Ni(111)", "bare Pd(111)", "bare RuO₂(110)", "bare Ti(0001)"], "about": "Plane-wave PAW DFT on slabs in the DFT code, with no zero-point terms. A learned potential proposed the structures, r²SCAN+rVV10 converged them, and any other method is a single point on those. This sort of step hasn't been checked against measurements. Where 17 saddles from the same search were set against experiments, mostly for small molecules on silicon and metals, r²SCAN+rVV10's energy from the gas was off by 0.38 eV on average (70% of their mean size), and too low in 16. In a related check of 14 measured bonds of H, O, Cl and I atoms to metals, r²SCAN+rVV10 overbound by a mean 12% (28% in the four with a halogen), where RPBE erred by 5%. The methods' agreement is therefore also counted without them."}], "members": [{"member": "bare 4H-SiC(11-20)", "note": "No saddle was found, and the barrier is unknown."}, {"member": "bare Ag(111)", "note": "Its own record lists a doubt.", "r²SCAN+rVV10": 0.2, "rev-vdW-DF2": 0.15, "RPBE": 0.36}, {"member": "bare Al(111)", "r²SCAN+rVV10": 0.14, "rev-vdW-DF2": 0.03, "RPBE": 0.14}, {"member": "bare Au(111)", "note": "Its own record lists a doubt.", "r²SCAN+rVV10": 0.46, "rev-vdW-DF2": 0.38, "RPBE": 0.63}, {"member": "bare C54-TiSi₂(001)", "note": "No saddle was found, and the barrier is unknown."}, {"member": "bare Co(0001)", "note": "Its own record lists a doubt.", "r²SCAN+rVV10": 0.03, "rev-vdW-DF2": 0.0, "RPBE": 0.39}, {"member": "bare CoSi₂(111), ending in a Si–Co–Si trilayer", "note": "Its own record lists a doubt. Its path leads to F (on 1 Si) + NF₂ (near the surface, with no covalent bond to it), in a form 1.53 eV above the lowest product found in r²SCAN+rVV10. The barrier to that one wasn't calculated.", "rev-vdW-DF2": 0.17, "RPBE": 0.29}, {"member": "bare Cu(100)", "r²SCAN+rVV10": 0.15, "rev-vdW-DF2": 0.13, "RPBE": 0.61}, {"member": "bare Cu(110)", "r²SCAN+rVV10": 0.08, "rev-vdW-DF2": 0.06, "RPBE": 0.45}, {"member": "bare Cu(111)", "r²SCAN+rVV10": 0.18, "rev-vdW-DF2": 0.15, "RPBE": 0.44}, {"member": "bare GaP(110)", "r²SCAN+rVV10": 0.13, "rev-vdW-DF2": 0.1, "RPBE": 0.44}, {"member": "bare Ge(100), with buckled dimers (p(2×2))", "note": "Its own record lists a doubt.", "r²SCAN+rVV10": 0.15, "HSE06-D3(BJ)": 0.38, "rev-vdW-DF2": 0.1, "RPBE": 0.32}, {"member": "bare Ge(111), with adatoms and rest atoms (2×2)", "note": "Its own record lists a doubt. Its path leads to F (on 1 Ge) + NF₂ (near the surface, with no covalent bond to it), in a form 1.17 eV above the lowest product found in r²SCAN+rVV10. The barrier to that one wasn't calculated.", "HSE06-D3(BJ)": 0.66, "rev-vdW-DF2": 0.16, "RPBE": 0.32}, {"member": "bare InP(110)", "r²SCAN+rVV10": 0.08, "HSE06-D3(BJ)": 0.34, "rev-vdW-DF2": 0.05, "RPBE": 0.36, "ωB97M-V": 0.34}, {"member": "bare Ir(111)", "r²SCAN+rVV10": 0.1, "rev-vdW-DF2": 0.03, "RPBE": 0.55}, {"member": "bare IrO₂(110)", "note": "A path with no barrier was found. The rise from the adsorbed complex is unknown."}, {"member": "bare Mo(110)", "note": "Its path leads to F (on 3 Mo) + NF₂ (on 1 Mo), in a form 4.78 eV above the lowest product found in r²SCAN+rVV10 (one with other fragments). The barrier to that one wasn't calculated.", "r²SCAN+rVV10": 0.04, "rev-vdW-DF2": 0.0, "RPBE": 0.19}, {"member": "bare Nb(110)", "note": "No saddle was found. Its own record lists a doubt.", "r²SCAN+rVV10": 0.0}, {"member": "bare Ni(100)", "note": "No saddle was found. Its own record lists a doubt.", "r²SCAN+rVV10": 0.0}, {"member": "bare Ni(111)", "note": "Its own record lists a doubt.", "r²SCAN+rVV10": 0.06, "rev-vdW-DF2": 0.02, "RPBE": 0.5}, {"member": "bare NiAl(110)", "note": "Its path leads to F (on 1 Al) + NF₂ (on 1 Al), in a form 0.62 eV above the lowest product found in r²SCAN+rVV10. The barrier to that one wasn't calculated. Al57 takes the F at the saddle, though the search drew it to Ni49.", "r²SCAN+rVV10": 0.14, "rev-vdW-DF2": 0.09}, {"member": "bare NiO(100)", "note": "Its own record lists a doubt.", "r²SCAN+rVV10": 0.31, "HSE06-D3(BJ)": 0.87, "rev-vdW-DF2": 0.04, "RPBE": 0.43}, {"member": "bare NiSi(010), in the setting Pnma, whose b is the shortest axis", "note": "Its own record lists a doubt.", "r²SCAN+rVV10": 0.16, "rev-vdW-DF2": 0.0}, {"member": "bare Pd(111)", "note": "Its own record lists a doubt.", "r²SCAN+rVV10": 0.17, "rev-vdW-DF2": 0.12, "RPBE": 0.59}, {"member": "bare Pt(111)", "note": "Its own record lists a doubt.", "r²SCAN+rVV10": 0.26, "rev-vdW-DF2": 0.19, "RPBE": 0.82}, {"member": "bare Re(0001)", "r²SCAN+rVV10": 0.04, "rev-vdW-DF2": 0.0, "RPBE": 0.26}, {"member": "bare Rh(111)", "note": "Its own record lists a doubt.", "r²SCAN+rVV10": 0.05, "rev-vdW-DF2": 0.01, "RPBE": 0.33}, {"member": "bare Ru(0001)", "note": "Its own record lists a doubt. Its path leads to F (on 2 Ru) + 2 F (each on 3 Ru) + N (on 1 Ru), in a form 1.90 eV above the lowest product found in r²SCAN+rVV10. The barrier to that one wasn't calculated.", "r²SCAN+rVV10": 0.01, "rev-vdW-DF2": 0.0, "RPBE": 0.25}, {"member": "bare Ru(10-10)", "note": "No saddle was found. Its own record lists a doubt.", "r²SCAN+rVV10": 0.0}, {"member": "bare RuAl(110)", "note": "No saddle was found. Its own record lists a doubt.", "r²SCAN+rVV10": 0.0}, {"member": "bare RuO₂(110)", "note": "Its own record lists a doubt.", "r²SCAN+rVV10": 0.22, "rev-vdW-DF2": 0.07, "RPBE": 0.32}, {"member": "bare Si(100), with buckled dimers (p(2×2))", "note": "Its own record lists a doubt.", "r²SCAN+rVV10": 0.13, "HSE06-D3(BJ)": 0.36, "rev-vdW-DF2": 0.01, "RPBE": 0.38}, {"member": "bare Si(111), with adatoms and rest atoms (2×2)", "note": "Its own record lists a doubt.", "r²SCAN+rVV10": 0.32, "HSE06-D3(BJ)": 0.53, "rev-vdW-DF2": 0.22, "RPBE": 0.38}, {"member": "bare Ta(110)", "note": "No saddle was found. Its own record lists a doubt.", "r²SCAN+rVV10": 0.0}, {"member": "bare TaC(100)", "note": "A path with no barrier was found. The rise from the adsorbed complex is unknown."}, {"member": "bare Ti(0001)", "note": "Its own record lists a doubt. Its path leads to 3 F (each on 3 Ti) + N (on 3 Ti), in a form 0.63 eV above the lowest product found in r²SCAN+rVV10. The barrier to that one wasn't calculated.", "r²SCAN+rVV10": 0.04, "rev-vdW-DF2": 0.0, "RPBE": 0.14}, {"member": "bare TiC(100)", "note": "Its own record lists a doubt.", "r²SCAN+rVV10": 0.24, "rev-vdW-DF2": 0.14, "RPBE": 0.27}, {"member": "bare TiN(100)", "note": "A path with no barrier was found. The rise from the adsorbed complex is unknown."}, {"member": "bare TiN(111), ending in Ti", "note": "No saddle was found. Its own record lists a doubt.", "r²SCAN+rVV10": 0.0}, {"member": "bare W(110)", "note": "Its path leads to F (on 1 W) + NF₂ (on 1 W), in a form 4.99 eV above the lowest product found in r²SCAN+rVV10 (one with other fragments). The barrier to that one wasn't calculated.", "r²SCAN+rVV10": 0.02, "rev-vdW-DF2": 0.0, "RPBE": 0.25}, {"member": "bare WC(0001), ending in W", "note": "Its path leads to F (on 3 W) + NF₂ (on 1 W), in a form 5.73 eV above the lowest product found in r²SCAN+rVV10 (one with other fragments). The barrier to that one wasn't calculated.", "r²SCAN+rVV10": 0.13, "rev-vdW-DF2": 0.0, "RPBE": 0.21}, {"member": "bare ZrN(100)", "note": "No saddle was found. Its own record lists a doubt.", "r²SCAN+rVV10": 0.0}, {"member": "bare amorphous HfO₂", "note": "Its own record lists a doubt.", "r²SCAN+rVV10": 0.05, "HSE06-D3(BJ)": 0.36, "rev-vdW-DF2": 0.0, "RPBE": 0.24, "ωB97M-V": 0.33}, {"member": "bare anatase TiO₂(001)", "note": "Its own record lists a doubt.", "r²SCAN+rVV10": 0.23, "HSE06-D3(BJ)": 0.57, "rev-vdW-DF2": 0.21, "RPBE": 0.57, "ωB97M-V": 0.59}, {"member": "bare anatase TiO₂(101)", "note": "Its own record lists a doubt.", "r²SCAN+rVV10": 0.62, "HSE06-D3(BJ)": 1.08, "rev-vdW-DF2": 0.53, "RPBE": 0.94, "ωB97M-V": 1.18}, {"member": "bare monoclinic HfO₂(-111)", "note": "Its path leads to F (on 1 Hf) + NF₂ (on 1 Hf), in a form 1.87 eV above the lowest product found in r²SCAN+rVV10. The barrier to that one wasn't calculated.", "r²SCAN+rVV10": 0.32, "HSE06-D3(BJ)": 0.89, "rev-vdW-DF2": 0.2, "RPBE": 0.55}, {"member": "bare monoclinic HfO₂(001)", "note": "Its path leads to F (on 2 Hf) + NF₂ (on 1 Hf), in a form 2.32 eV above the lowest product found in r²SCAN+rVV10. The barrier to that one wasn't calculated.", "r²SCAN+rVV10": 0.11, "HSE06-D3(BJ)": 0.43, "rev-vdW-DF2": 0.04, "RPBE": 0.4}, {"member": "bare monoclinic WO₃(001)", "note": "Its own record lists a doubt.", "r²SCAN+rVV10": 0.76, "HSE06-D3(BJ)": 1.45, "rev-vdW-DF2": 0.62, "RPBE": 1.14, "ωB97M-V": 1.35}, {"member": "bare monoclinic ZrO₂(-111)", "note": "Its own record lists a doubt.", "r²SCAN+rVV10": 0.25, "HSE06-D3(BJ)": 0.63, "rev-vdW-DF2": 0.17, "RPBE": 0.51}, {"member": "bare monoclinic ZrO₂(001)", "note": "Its path leads to F (on 2 Zr) + NF₂ (near the surface, with no covalent bond to it), in a form 2.59 eV above the lowest product found in r²SCAN+rVV10. The barrier to that one wasn't calculated.", "r²SCAN+rVV10": 0.15, "HSE06-D3(BJ)": 0.51, "rev-vdW-DF2": 0.07, "RPBE": 0.43}, {"member": "bare rutile TiO₂(110)", "note": "Its own record lists a doubt.", "r²SCAN+rVV10": 0.56, "HSE06-D3(BJ)": 1.01, "rev-vdW-DF2": 0.46, "RPBE": 0.94, "ωB97M-V": 1.09}, {"member": "bare tetragonal SrTiO₃(001), TiO₂-ended", "note": "Its own record lists a doubt. Its path leads to F (on 1 Ti) + NF₂ (on 1 Ti), in a form 1.60 eV above the lowest product found in r²SCAN+rVV10. The barrier to that one wasn't calculated.", "r²SCAN+rVV10": 0.38, "HSE06-D3(BJ)": 0.83, "rev-vdW-DF2": 0.24}, {"member": "bare tetragonal W₂N(001), of the β-Mo₂N type", "note": "No saddle was found. Its own record lists a doubt.", "r²SCAN+rVV10": 0.0}, {"member": "bare zinc-blende ZnS(110)", "note": "Its path leads to F (on 1 Zn) + NF₂ (on 1 S), in a form 0.53 eV above the lowest product found in r²SCAN+rVV10. The barrier to that one wasn't calculated.", "r²SCAN+rVV10": 0.32, "HSE06-D3(BJ)": 0.78, "rev-vdW-DF2": 0.22, "RPBE": 0.64, "ωB97M-V": 0.96}, {"member": "bare α-Al₂O₃(0001)", "note": "Its own record lists a doubt.", "r²SCAN+rVV10": 0.35, "HSE06-D3(BJ)": 0.45, "rev-vdW-DF2": 0.3, "RPBE": 0.25}, {"member": "bare β-Mo₂N(001)", "note": "No saddle was found. Its own record lists a doubt.", "r²SCAN+rVV10": 0.0}, {"member": "bare θ-TaN(0001), ending in Ta", "note": "Its own record lists a doubt.", "r²SCAN+rVV10": 0.03, "rev-vdW-DF2": 0.0, "RPBE": 0.2}]}, {"quantity": "the saddle's energy from the gas, in eV", "methods_and_checks": [{"for": ["bare 4H-SiC(11-20)", "bare GaP(110)", "bare Ge(100), with buckled dimers (p(2×2))", "bare Ge(111), with adatoms and rest atoms (2×2)", "bare InP(110)", "bare NiO(100)", "bare Si(100), with buckled dimers (p(2×2))", "bare Si(111), with adatoms and rest atoms (2×2)", "bare amorphous HfO₂", "bare anatase TiO₂(001)", "bare anatase TiO₂(101)", "bare monoclinic HfO₂(-111)", "bare monoclinic HfO₂(001)", "bare monoclinic WO₃(001)", "bare monoclinic ZrO₂(-111)", "bare monoclinic ZrO₂(001)", "bare rutile TiO₂(110)", "bare tetragonal SrTiO₃(001), TiO₂-ended", "bare zinc-blende ZnS(110)", "bare α-Al₂O₃(0001)"], "about": "Plane-wave PAW DFT on slabs in the DFT code, with no zero-point terms. A learned potential proposed the structures, r²SCAN+rVV10 converged them, and any other method is a single point on those. This sort of step hasn't been checked against measurements. Where 17 saddles from the same search were set against experiments, mostly for small molecules on silicon and metals, r²SCAN+rVV10's energy from the gas was off by 0.38 eV on average (70% of their mean size), and too low in 16. RPBE has no dispersion term, so can put a state that dispersion binds, as it does a large adsorbed molecule, far too high. The methods' agreement is therefore also counted without it."}, {"for": ["bare Ag(111)", "bare Al(111)", "bare Au(111)", "bare C54-TiSi₂(001)", "bare CoSi₂(111), ending in a Si–Co–Si trilayer", "bare Cu(100)", "bare Cu(110)", "bare Cu(111)", "bare Ir(111)", "bare IrO₂(110)", "bare Mo(110)", "bare Nb(110)", "bare NiAl(110)", "bare NiSi(010), in the setting Pnma, whose b is the shortest axis", "bare Pt(111)", "bare Re(0001)", "bare Rh(111)", "bare Ru(0001)", "bare Ru(10-10)", "bare RuAl(110)", "bare Ta(110)", "bare TaC(100)", "bare TiC(100)", "bare TiN(100)", "bare TiN(111), ending in Ti", "bare W(110)", "bare WC(0001), ending in W", "bare ZrN(100)", "bare tetragonal W₂N(001), of the β-Mo₂N type", "bare β-Mo₂N(001)", "bare θ-TaN(0001), ending in Ta"], "about": "Plane-wave PAW DFT on slabs in the DFT code, with no zero-point terms. A learned potential proposed the structures, r²SCAN+rVV10 converged them, and any other method is a single point on those. This sort of step hasn't been checked against measurements. Where 17 saddles from the same search were set against experiments, mostly for small molecules on silicon and metals, r²SCAN+rVV10's energy from the gas was off by 0.38 eV on average (70% of their mean size), and too low in 16. In a related check of 14 measured bonds of H, O, Cl and I atoms to metals, r²SCAN+rVV10 overbound by a mean 12% (28% in the four with a halogen), where RPBE erred by 5%. RPBE has no dispersion term, so can put a state that dispersion binds, as it does a large adsorbed molecule, far too high. The methods' agreement is therefore also counted without it."}, {"for": ["bare Co(0001)", "bare Ni(100)", "bare Ni(111)", "bare Pd(111)", "bare RuO₂(110)", "bare Ti(0001)"], "about": "Plane-wave PAW DFT on slabs in the DFT code, with no zero-point terms. A learned potential proposed the structures, r²SCAN+rVV10 converged them, and any other method is a single point on those. This sort of step hasn't been checked against measurements. Where 17 saddles from the same search were set against experiments, mostly for small molecules on silicon and metals, r²SCAN+rVV10's energy from the gas was off by 0.38 eV on average (70% of their mean size), and too low in 16. In a related check of 14 measured bonds of H, O, Cl and I atoms to metals, r²SCAN+rVV10 overbound by a mean 12% (28% in the four with a halogen), where RPBE erred by 5%. The methods' agreement is therefore also counted without them."}], "members": [{"member": "bare 4H-SiC(11-20)", "note": "No saddle was found, and the barrier is unknown."}, {"member": "bare Ag(111)", "note": "Its own record lists a doubt.", "r²SCAN+rVV10": -0.01, "rev-vdW-DF2": 0.04, "RPBE": 0.36}, {"member": "bare Al(111)", "r²SCAN+rVV10": 0.01, "rev-vdW-DF2": -0.08, "RPBE": 0.14}, {"member": "bare Au(111)", "note": "Its own record lists a doubt.", "r²SCAN+rVV10": 0.23, "rev-vdW-DF2": 0.25, "RPBE": 0.63}, {"member": "bare C54-TiSi₂(001)", "note": "No saddle was found, and the barrier is unknown."}, {"member": "bare Co(0001)", "note": "Its own record lists a doubt.", "rev-vdW-DF2": -0.32, "RPBE": 0.39}, {"member": "bare CoSi₂(111), ending in a Si–Co–Si trilayer", "note": "Its own record lists a doubt. Its path leads to F (on 1 Si) + NF₂ (near the surface, with no covalent bond to it), in a form 1.53 eV above the lowest product found in r²SCAN+rVV10. The barrier to that one wasn't calculated.", "r²SCAN+rVV10": 0.12, "rev-vdW-DF2": 0.05, "RPBE": 0.29}, {"member": "bare Cu(100)", "r²SCAN+rVV10": -0.13, "rev-vdW-DF2": 0.02, "RPBE": 0.61}, {"member": "bare Cu(110)", "rev-vdW-DF2": -0.11, "RPBE": 0.45}, {"member": "bare Cu(111)", "r²SCAN+rVV10": -0.04, "rev-vdW-DF2": 0.04, "RPBE": 0.44}, {"member": "bare GaP(110)", "r²SCAN+rVV10": -0.13, "HSE06-D3(BJ)": 0.16, "rev-vdW-DF2": -0.06, "RPBE": 0.44, "ωB97M-V": 0.1}, {"member": "bare Ge(100), with buckled dimers (p(2×2))", "note": "Its own record lists a doubt.", "r²SCAN+rVV10": -0.11, "HSE06-D3(BJ)": 0.18, "rev-vdW-DF2": -0.08, "RPBE": 0.32}, {"member": "bare Ge(111), with adatoms and rest atoms (2×2)", "note": "Its own record lists a doubt. Its path leads to F (on 1 Ge) + NF₂ (near the surface, with no covalent bond to it), in a form 1.17 eV above the lowest product found in r²SCAN+rVV10. The barrier to that one wasn't calculated.", "r²SCAN+rVV10": 0.14, "HSE06-D3(BJ)": 0.5, "rev-vdW-DF2": 0.0, "RPBE": 0.32}, {"member": "bare InP(110)", "r²SCAN+rVV10": -0.19, "HSE06-D3(BJ)": 0.12, "rev-vdW-DF2": -0.11, "RPBE": 0.36, "ωB97M-V": 0.07}, {"member": "bare Ir(111)", "r²SCAN+rVV10": -0.38, "rev-vdW-DF2": -0.22, "RPBE": 0.55}, {"member": "bare IrO₂(110)", "note": "A path with no barrier was found."}, {"member": "bare Mo(110)", "note": "Its path leads to F (on 3 Mo) + NF₂ (on 1 Mo), in a form 4.78 eV above the lowest product found in r²SCAN+rVV10 (one with other fragments). The barrier to that one wasn't calculated.", "r²SCAN+rVV10": -0.46, "rev-vdW-DF2": -0.43, "RPBE": 0.18}, {"member": "bare Nb(110)", "note": "A path with no barrier was found."}, {"member": "bare Ni(100)", "note": "A path with no barrier was found."}, {"member": "bare Ni(111)", "note": "Its own record lists a doubt.", "rev-vdW-DF2": -0.24, "RPBE": 0.5}, {"member": "bare NiAl(110)", "note": "Its path leads to F (on 1 Al) + NF₂ (on 1 Al), in a form 0.62 eV above the lowest product found in r²SCAN+rVV10. The barrier to that one wasn't calculated. Al57 takes the F at the saddle, though the search drew it to Ni49.", "r²SCAN+rVV10": -0.02, "rev-vdW-DF2": -0.03}, {"member": "bare NiO(100)", "note": "Its own record lists a doubt.", "r²SCAN+rVV10": -0.23, "HSE06-D3(BJ)": 0.58, "RPBE": 0.43}, {"member": "bare NiSi(010), in the setting Pnma, whose b is the shortest axis", "note": "Its own record lists a doubt.", "r²SCAN+rVV10": -0.29, "rev-vdW-DF2": -0.26}, {"member": "bare Pd(111)", "note": "Its own record lists a doubt.", "r²SCAN+rVV10": -0.24, "rev-vdW-DF2": -0.11, "RPBE": 0.59}, {"member": "bare Pt(111)", "note": "Its own record lists a doubt.", "r²SCAN+rVV10": -0.07, "rev-vdW-DF2": 0.06, "RPBE": 0.82}, {"member": "bare Re(0001)", "r²SCAN+rVV10": -0.57, "rev-vdW-DF2": -0.45, "RPBE": 0.26}, {"member": "bare Rh(111)", "note": "Its own record lists a doubt.", "r²SCAN+rVV10": -0.55, "rev-vdW-DF2": -0.4, "RPBE": 0.33}, {"member": "bare Ru(0001)", "note": "Its own record lists a doubt. Its path leads to F (on 2 Ru) + 2 F (each on 3 Ru) + N (on 1 Ru), in a form 1.90 eV above the lowest product found in r²SCAN+rVV10. The barrier to that one wasn't calculated.", "r²SCAN+rVV10": -0.62, "rev-vdW-DF2": -0.48, "RPBE": 0.24}, {"member": "bare Ru(10-10)", "note": "A path with no barrier was found."}, {"member": "bare RuAl(110)", "note": "A path with no barrier was found."}, {"member": "bare RuO₂(110)", "note": "Its own record lists a doubt.", "r²SCAN+rVV10": -0.6, "rev-vdW-DF2": -0.63, "RPBE": 0.32}, {"member": "bare Si(100), with buckled dimers (p(2×2))", "note": "Its own record lists a doubt.", "r²SCAN+rVV10": -0.17, "HSE06-D3(BJ)": 0.17, "rev-vdW-DF2": -0.19, "RPBE": 0.38}, {"member": "bare Si(111), with adatoms and rest atoms (2×2)", "note": "Its own record lists a doubt.", "r²SCAN+rVV10": 0.1, "rev-vdW-DF2": 0.03, "RPBE": 0.38}, {"member": "bare Ta(110)", "note": "A path with no barrier was found."}, {"member": "bare TaC(100)", "note": "A path with no barrier was found."}, {"member": "bare Ti(0001)", "note": "Its own record lists a doubt. Its path leads to 3 F (each on 3 Ti) + N (on 3 Ti), in a form 0.63 eV above the lowest product found in r²SCAN+rVV10. The barrier to that one wasn't calculated.", "r²SCAN+rVV10": -0.25, "rev-vdW-DF2": -0.38, "RPBE": 0.14}, {"member": "bare TiC(100)", "note": "Its own record lists a doubt.", "r²SCAN+rVV10": -0.18, "rev-vdW-DF2": -0.17, "RPBE": 0.27}, {"member": "bare TiN(100)", "note": "A path with no barrier was found."}, {"member": "bare TiN(111), ending in Ti", "note": "A path with no barrier was found."}, {"member": "bare W(110)", "note": "Its path leads to F (on 1 W) + NF₂ (on 1 W), in a form 4.99 eV above the lowest product found in r²SCAN+rVV10 (one with other fragments). The barrier to that one wasn't calculated.", "r²SCAN+rVV10": -0.51, "rev-vdW-DF2": -0.4, "RPBE": 0.25}, {"member": "bare WC(0001), ending in W", "note": "Its path leads to F (on 3 W) + NF₂ (on 1 W), in a form 5.73 eV above the lowest product found in r²SCAN+rVV10 (one with other fragments). The barrier to that one wasn't calculated.", "r²SCAN+rVV10": -0.46, "rev-vdW-DF2": -0.5, "RPBE": 0.21}, {"member": "bare ZrN(100)", "note": "A path with no barrier was found."}, {"member": "bare amorphous HfO₂", "note": "Its own record lists a doubt.", "r²SCAN+rVV10": -0.55, "HSE06-D3(BJ)": -0.11, "rev-vdW-DF2": -0.42, "RPBE": 0.24, "ωB97M-V": -0.25}, {"member": "bare anatase TiO₂(001)", "note": "Its own record lists a doubt.", "r²SCAN+rVV10": -0.15, "rev-vdW-DF2": -0.02, "RPBE": 0.57, "ωB97M-V": 0.24}, {"member": "bare anatase TiO₂(101)", "note": "Its own record lists a doubt.", "r²SCAN+rVV10": 0.18, "HSE06-D3(BJ)": 0.73, "rev-vdW-DF2": 0.24, "RPBE": 0.94, "ωB97M-V": 0.75}, {"member": "bare monoclinic HfO₂(-111)", "note": "Its path leads to F (on 1 Hf) + NF₂ (on 1 Hf), in a form 1.87 eV above the lowest product found in r²SCAN+rVV10. The barrier to that one wasn't calculated.", "r²SCAN+rVV10": -0.17, "HSE06-D3(BJ)": 0.5, "rev-vdW-DF2": -0.13, "RPBE": 0.55}, {"member": "bare monoclinic HfO₂(001)", "note": "Its path leads to F (on 2 Hf) + NF₂ (on 1 Hf), in a form 2.32 eV above the lowest product found in r²SCAN+rVV10. The barrier to that one wasn't calculated.", "r²SCAN+rVV10": -0.41, "HSE06-D3(BJ)": 0.21, "rev-vdW-DF2": -0.29, "RPBE": 0.4}, {"member": "bare monoclinic WO₃(001)", "note": "Its own record lists a doubt.", "r²SCAN+rVV10": 0.25, "HSE06-D3(BJ)": 1.1, "rev-vdW-DF2": 0.31, "RPBE": 1.14, "ωB97M-V": 0.88}, {"member": "bare monoclinic ZrO₂(-111)", "note": "Its own record lists a doubt.", "r²SCAN+rVV10": -0.23, "HSE06-D3(BJ)": 0.25, "rev-vdW-DF2": -0.16, "RPBE": 0.51}, {"member": "bare monoclinic ZrO₂(001)", "note": "Its path leads to F (on 2 Zr) + NF₂ (near the surface, with no covalent bond to it), in a form 2.59 eV above the lowest product found in r²SCAN+rVV10. The barrier to that one wasn't calculated.", "r²SCAN+rVV10": -0.33, "rev-vdW-DF2": -0.25, "RPBE": 0.43}, {"member": "bare rutile TiO₂(110)", "note": "Its own record lists a doubt.", "r²SCAN+rVV10": 0.06, "HSE06-D3(BJ)": 0.62, "rev-vdW-DF2": 0.13, "RPBE": 0.94, "ωB97M-V": 0.6}, {"member": "bare tetragonal SrTiO₃(001), TiO₂-ended", "note": "Its own record lists a doubt. Its path leads to F (on 1 Ti) + NF₂ (on 1 Ti), in a form 1.60 eV above the lowest product found in r²SCAN+rVV10. The barrier to that one wasn't calculated.", "r²SCAN+rVV10": -0.09, "HSE06-D3(BJ)": 0.42, "rev-vdW-DF2": -0.1}, {"member": "bare tetragonal W₂N(001), of the β-Mo₂N type", "note": "A path with no barrier was found."}, {"member": "bare zinc-blende ZnS(110)", "note": "Its path leads to F (on 1 Zn) + NF₂ (on 1 S), in a form 0.53 eV above the lowest product found in r²SCAN+rVV10. The barrier to that one wasn't calculated.", "r²SCAN+rVV10": 0.03, "HSE06-D3(BJ)": 0.57, "rev-vdW-DF2": 0.04, "RPBE": 0.64, "ωB97M-V": 0.69}, {"member": "bare α-Al₂O₃(0001)", "note": "Its own record lists a doubt.", "r²SCAN+rVV10": -0.25, "HSE06-D3(BJ)": -0.11, "rev-vdW-DF2": -0.16, "RPBE": 0.2}, {"member": "bare β-Mo₂N(001)", "note": "A path with no barrier was found."}, {"member": "bare θ-TaN(0001), ending in Ta", "note": "Its own record lists a doubt.", "r²SCAN+rVV10": -0.52, "rev-vdW-DF2": -0.41, "RPBE": 0.2}]}, {"quantity": "the adsorption energy, in eV", "methods_and_checks": [{"for": ["bare 4H-SiC(11-20)", "bare GaP(110)", "bare Ge(100), with buckled dimers (p(2×2))", "bare Ge(111), with adatoms and rest atoms (2×2)", "bare InP(110)", "bare NiO(100)", "bare Si(100), with buckled dimers (p(2×2))", "bare Si(111), with adatoms and rest atoms (2×2)", "bare amorphous HfO₂", "bare anatase TiO₂(001)", "bare anatase TiO₂(101)", "bare monoclinic HfO₂(-111)", "bare monoclinic HfO₂(001)", "bare monoclinic WO₃(001)", "bare monoclinic ZrO₂(-111)", "bare monoclinic ZrO₂(001)", "bare rutile TiO₂(110)", "bare tetragonal SrTiO₃(001), TiO₂-ended", "bare zinc-blende ZnS(110)", "bare α-Al₂O₃(0001)"], "about": "Plane-wave PAW DFT on slabs in the DFT code, with no zero-point terms. A learned potential proposed the structures, r²SCAN+rVV10 converged them, and any other method is a single point on those. This sort of step hasn't been checked against measurements. Where 17 saddles from the same search were set against experiments, mostly for small molecules on silicon and metals, r²SCAN+rVV10's energy from the gas was off by 0.38 eV on average (70% of their mean size), and too low in 16. RPBE has no dispersion term, so can put a state that dispersion binds, as it does a large adsorbed molecule, far too high. The methods' agreement is therefore also counted without it."}, {"for": ["bare Ag(111)", "bare Al(111)", "bare Au(111)", "bare C54-TiSi₂(001)", "bare CoSi₂(111), ending in a Si–Co–Si trilayer", "bare Cu(100)", "bare Cu(110)", "bare Cu(111)", "bare Ir(111)", "bare IrO₂(110)", "bare Mo(110)", "bare Nb(110)", "bare NiAl(110)", "bare NiSi(010), in the setting Pnma, whose b is the shortest axis", "bare Pt(111)", "bare Re(0001)", "bare Rh(111)", "bare Ru(0001)", "bare RuAl(110)", "bare Ta(110)", "bare TaC(100)", "bare TiC(100)", "bare TiN(100)", "bare W(110)", "bare WC(0001), ending in W", "bare θ-TaN(0001), ending in Ta"], "about": "Plane-wave PAW DFT on slabs in the DFT code, with no zero-point terms. A learned potential proposed the structures, r²SCAN+rVV10 converged them, and any other method is a single point on those. This sort of step hasn't been checked against measurements. Where 17 saddles from the same search were set against experiments, mostly for small molecules on silicon and metals, r²SCAN+rVV10's energy from the gas was off by 0.38 eV on average (70% of their mean size), and too low in 16. In a related check of 14 measured bonds of H, O, Cl and I atoms to metals, r²SCAN+rVV10 overbound by a mean 12% (28% in the four with a halogen), where RPBE erred by 5%. RPBE has no dispersion term, so can put a state that dispersion binds, as it does a large adsorbed molecule, far too high. The methods' agreement is therefore also counted without it."}, {"for": ["bare Co(0001)", "bare Ni(100)", "bare Ni(111)", "bare Pd(111)", "bare RuO₂(110)", "bare Ti(0001)"], "about": "Plane-wave PAW DFT on slabs in the DFT code, with no zero-point terms. A learned potential proposed the structures, r²SCAN+rVV10 converged them, and any other method is a single point on those. This sort of step hasn't been checked against measurements. Where 17 saddles from the same search were set against experiments, mostly for small molecules on silicon and metals, r²SCAN+rVV10's energy from the gas was off by 0.38 eV on average (70% of their mean size), and too low in 16. In a related check of 14 measured bonds of H, O, Cl and I atoms to metals, r²SCAN+rVV10 overbound by a mean 12% (28% in the four with a halogen), where RPBE erred by 5%. The methods' agreement is therefore also counted without them."}], "members": [{"member": "bare 4H-SiC(11-20)", "note": "Its own record lists a doubt.", "r²SCAN+rVV10": -0.43, "HSE06-D3(BJ)": -0.38, "rev-vdW-DF2": -0.29, "RPBE": 0.22}, {"member": "bare Ag(111)", "note": "Its own record lists a doubt.", "r²SCAN+rVV10": -0.21, "rev-vdW-DF2": -0.11, "RPBE": 0.16}, {"member": "bare Al(111)", "r²SCAN+rVV10": -0.12, "rev-vdW-DF2": -0.11, "RPBE": 0.05}, {"member": "bare Au(111)", "note": "Its own record lists a doubt.", "r²SCAN+rVV10": -0.23, "rev-vdW-DF2": -0.13, "RPBE": 0.17}, {"member": "bare C54-TiSi₂(001)", "note": "Its own record lists a doubt.", "r²SCAN+rVV10": -0.56, "rev-vdW-DF2": -0.48, "RPBE": 0.08}, {"member": "bare Co(0001)", "note": "Its own record lists a doubt.", "r²SCAN+rVV10": -0.4}, {"member": "bare CoSi₂(111), ending in a Si–Co–Si trilayer", "note": "Its own record lists a doubt.", "r²SCAN+rVV10": -0.16, "rev-vdW-DF2": -0.12, "RPBE": 0.07}, {"member": "bare Cu(100)", "rev-vdW-DF2": -0.11, "RPBE": 0.36}, {"member": "bare Cu(110)", "r²SCAN+rVV10": -0.36, "rev-vdW-DF2": -0.17, "RPBE": 0.33}, {"member": "bare Cu(111)", "r²SCAN+rVV10": -0.21, "rev-vdW-DF2": -0.11, "RPBE": 0.17}, {"member": "bare GaP(110)", "r²SCAN+rVV10": -0.26, "HSE06-D3(BJ)": -0.2, "rev-vdW-DF2": -0.16, "RPBE": 0.23, "ωB97M-V": -0.26}, {"member": "bare Ge(100), with buckled dimers (p(2×2))", "note": "Its own record lists a doubt.", "r²SCAN+rVV10": -0.26, "HSE06-D3(BJ)": -0.2, "rev-vdW-DF2": -0.18, "RPBE": 0.18}, {"member": "bare Ge(111), with adatoms and rest atoms (2×2)", "note": "Its own record lists a doubt.", "r²SCAN+rVV10": -0.23, "HSE06-D3(BJ)": -0.15, "rev-vdW-DF2": -0.16, "RPBE": 0.14}, {"member": "bare InP(110)", "r²SCAN+rVV10": -0.27, "HSE06-D3(BJ)": -0.22, "rev-vdW-DF2": -0.17, "RPBE": 0.17, "ωB97M-V": -0.27}, {"member": "bare Ir(111)", "r²SCAN+rVV10": -0.49, "rev-vdW-DF2": -0.25, "RPBE": 0.48}, {"member": "bare IrO₂(110)", "note": "Its own record lists a doubt.", "r²SCAN+rVV10": -1.4, "rev-vdW-DF2": -1.09, "RPBE": -0.21}, {"member": "bare Mo(110)", "r²SCAN+rVV10": -0.5, "rev-vdW-DF2": -0.4, "RPBE": 0.19}, {"member": "bare Nb(110)", "note": "Its own record lists a doubt.", "r²SCAN+rVV10": -0.34, "rev-vdW-DF2": -0.25, "RPBE": 0.24}, {"member": "bare Ni(100)", "note": "Its own record lists a doubt.", "r²SCAN+rVV10": -0.65, "rev-vdW-DF2": -0.47, "RPBE": 0.18}, {"member": "bare Ni(111)", "note": "Its own record lists a doubt.", "r²SCAN+rVV10": -0.44, "rev-vdW-DF2": -0.26, "RPBE": 0.42}, {"member": "bare NiAl(110)", "r²SCAN+rVV10": -0.15, "rev-vdW-DF2": -0.12, "RPBE": 0.07}, {"member": "bare NiO(100)", "note": "Its own record lists a doubt.", "r²SCAN+rVV10": -0.54, "rev-vdW-DF2": -0.41, "RPBE": 0.2}, {"member": "bare NiSi(010), in the setting Pnma, whose b is the shortest axis", "note": "Its own record lists a doubt.", "r²SCAN+rVV10": -0.45, "rev-vdW-DF2": -0.27}, {"member": "bare Pd(111)", "note": "Its own record lists a doubt.", "r²SCAN+rVV10": -0.42, "rev-vdW-DF2": -0.23, "RPBE": 0.36}, {"member": "bare Pt(111)", "note": "Its own record lists a doubt.", "r²SCAN+rVV10": -0.34, "rev-vdW-DF2": -0.13, "RPBE": 0.49}, {"member": "bare Re(0001)", "r²SCAN+rVV10": -0.6, "rev-vdW-DF2": -0.43, "RPBE": 0.24}, {"member": "bare Rh(111)", "note": "Its own record lists a doubt.", "r²SCAN+rVV10": -0.6, "rev-vdW-DF2": -0.41, "RPBE": 0.29}, {"member": "bare Ru(0001)", "note": "Its own record lists a doubt.", "r²SCAN+rVV10": -0.63, "rev-vdW-DF2": -0.46, "RPBE": 0.25}, {"member": "bare RuAl(110)", "note": "Its own record lists a doubt.", "r²SCAN+rVV10": -0.72, "rev-vdW-DF2": -0.65, "RPBE": -0.02}, {"member": "bare RuO₂(110)", "note": "Its own record lists a doubt.", "r²SCAN+rVV10": -0.82, "rev-vdW-DF2": -0.7, "RPBE": 0.11}, {"member": "bare Si(100), with buckled dimers (p(2×2))", "note": "Its own record lists a doubt.", "r²SCAN+rVV10": -0.3, "HSE06-D3(BJ)": -0.19, "rev-vdW-DF2": -0.2, "RPBE": 0.27}, {"member": "bare Si(111), with adatoms and rest atoms (2×2)", "note": "Its own record lists a doubt.", "r²SCAN+rVV10": -0.22, "HSE06-D3(BJ)": -0.16, "rev-vdW-DF2": -0.19, "RPBE": 0.11}, {"member": "bare Ta(110)", "note": "Its own record lists a doubt.", "r²SCAN+rVV10": -0.35, "rev-vdW-DF2": -0.22, "RPBE": 0.29}, {"member": "bare TaC(100)", "r²SCAN+rVV10": -0.52, "RPBE": 0.18}, {"member": "bare Ti(0001)", "note": "Its own record lists a doubt.", "r²SCAN+rVV10": -0.29, "rev-vdW-DF2": -0.32, "RPBE": 0.13}, {"member": "bare TiC(100)", "note": "Its own record lists a doubt.", "r²SCAN+rVV10": -0.42, "rev-vdW-DF2": -0.32, "RPBE": 0.17}, {"member": "bare TiN(100)", "note": "Its own record lists a doubt.", "r²SCAN+rVV10": -0.51, "rev-vdW-DF2": -0.39, "RPBE": 0.16}, {"member": "bare W(110)", "r²SCAN+rVV10": -0.52, "rev-vdW-DF2": -0.38, "RPBE": 0.23}, {"member": "bare WC(0001), ending in W", "r²SCAN+rVV10": -0.59, "rev-vdW-DF2": -0.48, "RPBE": 0.15}, {"member": "bare amorphous HfO₂", "note": "Its own record lists a doubt.", "r²SCAN+rVV10": -0.6, "HSE06-D3(BJ)": -0.47, "rev-vdW-DF2": -0.41, "RPBE": 0.15, "ωB97M-V": -0.58}, {"member": "bare anatase TiO₂(001)", "note": "Its own record lists a doubt.", "r²SCAN+rVV10": -0.38, "HSE06-D3(BJ)": -0.29, "rev-vdW-DF2": -0.23, "RPBE": 0.23, "ωB97M-V": -0.35}, {"member": "bare anatase TiO₂(101)", "note": "Its own record lists a doubt.", "r²SCAN+rVV10": -0.44, "HSE06-D3(BJ)": -0.35, "rev-vdW-DF2": -0.3, "RPBE": 0.2, "ωB97M-V": -0.43}, {"member": "bare monoclinic HfO₂(-111)", "r²SCAN+rVV10": -0.5, "HSE06-D3(BJ)": -0.38, "rev-vdW-DF2": -0.33, "RPBE": 0.19}, {"member": "bare monoclinic HfO₂(001)", "r²SCAN+rVV10": -0.51, "HSE06-D3(BJ)": -0.22, "rev-vdW-DF2": -0.33, "RPBE": 0.24}, {"member": "bare monoclinic WO₃(001)", "note": "Its own record lists a doubt.", "r²SCAN+rVV10": -0.51, "HSE06-D3(BJ)": -0.35, "rev-vdW-DF2": -0.31, "RPBE": 0.33, "ωB97M-V": -0.47}, {"member": "bare monoclinic ZrO₂(-111)", "note": "Its own record lists a doubt.", "r²SCAN+rVV10": -0.48, "HSE06-D3(BJ)": -0.38, "rev-vdW-DF2": -0.33, "RPBE": 0.22}, {"member": "bare monoclinic ZrO₂(001)", "r²SCAN+rVV10": -0.48, "HSE06-D3(BJ)": -0.23, "rev-vdW-DF2": -0.31, "RPBE": 0.23}, {"member": "bare rutile TiO₂(110)", "note": "Its own record lists a doubt.", "r²SCAN+rVV10": -0.5, "HSE06-D3(BJ)": -0.39, "rev-vdW-DF2": -0.33, "RPBE": 0.27, "ωB97M-V": -0.49}, {"member": "bare tetragonal SrTiO₃(001), TiO₂-ended", "note": "Its own record lists a doubt. ", "r²SCAN+rVV10": -0.47, "HSE06-D3(BJ)": -0.41, "rev-vdW-DF2": -0.34, "RPBE": 0.09}, {"member": "bare zinc-blende ZnS(110)", "r²SCAN+rVV10": -0.29, "HSE06-D3(BJ)": -0.22, "rev-vdW-DF2": -0.18, "RPBE": 0.22}, {"member": "bare α-Al₂O₃(0001)", "note": "Its own record lists a doubt.", "r²SCAN+rVV10": -0.6, "HSE06-D3(BJ)": -0.56, "rev-vdW-DF2": -0.46, "RPBE": -0.05}, {"member": "bare θ-TaN(0001), ending in Ta", "note": "Its own record lists a doubt.", "r²SCAN+rVV10": -0.55, "rev-vdW-DF2": -0.39, "RPBE": 0.19}]}, {"quantity": "the reaction energy, in eV"}]}